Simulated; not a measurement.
{"formula": "NiIrO4", "space_group": "Cmmm", "property": "relaxed structure and formation energy", "method": {"name": "r²SCAN", "program": "our DFT code", "known_error": "On oxides and halides in our tests, it missed measured formation enthalpies by 0.07 eV per atom and volumes by 1% on average. Its competing phases and elements may have used any of our builds. Put on one zero, their energies agreed within 0.13 meV per atom in nine of ten, but about one magnetic run in fifty ended in another state."}, "notes": ["A learned potential took the relaxation's first steps, and DFT finished it. No distortion of lower symmetry was looked for, except any that an order of spins or orbitals brings, so the crystal may be unstable against one.", "The values with spin–orbit coupling rest on a further run, with no atom moved and the spins started along c. All the others leave it out. In our tests on six compounds, our DFT code and VASP differed by 0.01 eV per atom on average in the coupling's effect on the formation energy.", "The hull is built from a list of measured and predicted phases of these elements, in the same method. Most of those were relaxed by a learned potential and then loosely by DFT, which in a few left the potential's cell as it was.", "In our tests the cohesive energies of 22 transition metals missed by 0.4 eV per atom on average, and a compound carries its elements' errors in proportion.", "The states at the Fermi level are averaged over about 0.1 eV.", "A label such as O1 counts that element's sites, in the structure's order.", "The formation energy is relative to ferromagnetic fcc Ni, fcc Ir and O₂ molecules.", "Our list of phases has no other structure of this formula, so none was compared.", "Without a U, r²SCAN can turn an insulating oxide or halide with moments into a metal.", "r²SCAN can give a metal moments that are too large, or that the real one lacks, and can choose the wrong order."], "structure": {"cell": {"a": 6.186, "b": 6.419, "c": 3.067}, "sites": [["Ni", "2a", 0, 0, 0], ["Ir", "2c", 0.5, 0, 0.5], ["O", "4h", 0.2004, 0, 0.5], ["O", "4i", 0, 0.3074, 0]], "relaxed_in": "r²SCAN", "before_relaxation": {"source": "a calculated one, made by putting other elements into a structure from the Materials Project or the Crystallography Open Database and relaxing it with the learned potential PET-OMat", "space_group": "Cmmm", "cell": {"a": 6.352, "b": 6.545, "c": 3.11}, "sites": [["Ni", "2a", 0, 0, 0], ["Ir", "2c", 0.5, 0, 0.5], ["O", "4h", 0.2059, 0, 0.5], ["O", "4i", 0, 0.3121, 0]]}}, "values": {"formation_energy_eV_per_atom": -0.96, "energy_above_hull_meV_per_atom": 3, "cohesive_energy_eV_per_atom": 4.82, "band_gap_eV": 0.0, "states_at_fermi_level_per_eV_per_atom": 0.26, "unenhanced_sommerfeld_coefficient_mJ_per_K2_per_mol_of_atoms": 0.61, "density_g_per_cm3": 8.59, "volume_Å3_per_atom": 10.15, "magnetic_order": "antiferromagnetic", "kind_of_order_is_decided_in_this_method": true, "net_moment_μB_per_formula_unit": 0.0, "formation_energy_with_spin_orbit_eV_per_atom": -0.982, "band_gap_with_spin_orbit_eV": 0.0, "states_at_fermi_level_with_spin_orbit_per_eV_per_atom": 0.14, "dimensions_of_bonding": 3, "is_polar": false, "nearest_neighbours_Å": {"Ir–O": 1.85, "Ni–O": 1.97}, "neighbours": {"Ni": "6 O at 1.97 Å [NiO₆ octahedron, angles 78 to 102°]", "Ir": "6 O (2 at 1.85 and 4 at 1.97 Å) [IrO₆ octahedron, angles 78 to 102°]", "O1": "1 Ir at 1.85 Å and 2 Ni at 1.97 Å", "O2": "2 Ir at 1.97 Å and 1 Ni at 1.97 Å"}, "shortest_distances_of_other_pairs_Å": {"Ni–Ni": 3.07, "Ir–Ir": 3.07, "Ni–Ir": 3.45}, "lowest_mixture_of_other_formulas": [{"formula": "NiIr2O6", "space_group": "P4_2/mnm", "share_of_atoms": 0.75, "formation_energy_eV_per_atom": -0.985, "structure_is_by_analogy": true}, {"formula": "Ni2O3", "space_group": "R-3c", "share_of_atoms": 0.208, "formation_energy_eV_per_atom": -1.069, "structure_is_by_analogy": true}, {"formula": "O2", "space_group": "C2/m", "share_of_atoms": 0.042, "formation_energy_eV_per_atom": -0.028, "structure_is_from": "the Materials Project"}], "energy_above_that_mixture_meV_per_atom": 3}, "notes_on_the_results": {"notes": ["Through its 6 O, Ni shares edges with 2 Ni, and corners with 8 Ir. Through its 6 O, Ir shares edges with 2 Ir, and corners with 8 Ni.", "The relaxed crystal is itself among the listed phases, one from OQMD.", "It has no gap, as the valence and conduction bands overlap, by at least 0.34 eV.", "With spin–orbit coupling it has no gap, as the valence and conduction bands overlap by at least 0.08 eV. Without it there is none, as they overlap by at least 0.34 eV. The two overlaps come from different k-points, so a change in them needn't all be the coupling's."]}, "run_times": {"relaxation_and_ground_state": ["Our DFT code, r²SCAN single point, 12 runs: from 4 s (6 atoms, 144 k-points, spin-polarised) to 36 s (12 atoms, 6×6×6 k-mesh, spin-polarised, light settings) on 4 vCPUs, summing to 2.7 min.", "Our DFT code, r²SCAN single point, 3 runs (spin-polarised, light settings): from 6 s (12 atoms, 216 k-points) to 20 s (24 atoms, 108 k-points) on 16 vCPUs (AMD EPYC), summing to 34 s.", "Our DFT code, r²SCAN relaxation, 4 runs (spin-polarised): from 7 s (12 atoms, 300 k-points, 5 steps) to 14 s (12 atoms, 288 k-points, 6 steps) on 16 vCPUs (AMD EPYC), summing to 42 s.", "Our DFT code, r²SCAN relaxation, 2 runs: 10 s (6 atoms, 600 k-points, 6 steps) and 27 s (12 atoms, 720 k-points, spin-polarised, 4 steps) on 4 vCPUs (Intel Xeon).", "Our DFT code, r²SCAN relaxation (12 atoms, 288 k-points, spin-polarised, 6 steps): 5 s on one H100 GPU.", "Our DFT code, r²SCAN single point with band energies (12 atoms, 720 k-points, bands at 318 k-points, spin-polarised): 16 s on 16 vCPUs (AMD EPYC).", "Our DFT code, r²SCAN single point with band energies, 3 runs (12 atoms, 720 k-points, spin-polarised): from 21 s (bands at 14 k-points) to 61 s (bands at 500 k-points) on 4 vCPUs (Intel Xeon 6975P-C), summing to 2.1 min.", "Our DFT code, r²SCAN single point with density of states (12 atoms, 250 k-points, 2,000-point k-mesh for the density of states, spin-polarised): 12 s on 16 vCPUs (AMD EPYC).", "Our DFT code, r²SCAN+SOC single point with density of states (12 atoms, 250 k-points, 2,000-point k-mesh for the density of states): 19 s on one H100 GPU.", "Our DFT code, r²SCAN+SOC single point with band energies (12 atoms, 250 k-points, bands at 15 k-points): 47 s on 16 vCPUs (AMD EPYC).", "Together these used 62 vCPU-minutes and 23 s of an H100."]}}